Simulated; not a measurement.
{"material": "amorphous SiO₂/largely crystalline HfO₂ with an oxide layer of 50% Lu and 50% Pa", "family": "dipole layers between amorphous silica and largely crystalline hafnia", "design": {"dopant": "Lu", "codopant": "Pa", "share": 50}, "added_cations_1e14_per_cm2": {"Lu": 3.63, "Pa": 3.63}, "method": "Learned potentials made this structure. NEP89 quenched the two films, and PET-MAD relaxed them, and then, with every mass set to 25 u, melted the middle of the stack at 5000 K, held it at 3200 K for 4.5 ps, cooled it to 1400 K in 9 ps and then to 100 K, and relaxed it. r²SCAN at 500 eV (PAW, Γ point, dipole correction) then relaxed it for up to 12 steps, towards 0.12 eV/Å. Atoms tagged 0 stayed where the potentials put them, and those tagged 2 moved as one body. The undoped stacks' and crystalline oxides' values were calculated beforehand in the DFT code, with the same PAW files. A threshold shift is the vacuum step of a blank, which is the same stack with a layer of HfO₂, less this stack's.", "check_against_measurements": "This method missed its check: for six elements, differences between mean shifts were 0.32 V off, where 0.25 was allowed and predicting no change gives 0.44. That supports a large change's direction, and not its size. The other quantities are unchecked. No measured shift was compared for Lu. No measured shift was compared for Pa.", "limits": "There is no silicon channel, gate metal or fixed charge, and the layer was put at the interface by hand. The potentials have no explicit long-range electrostatics. PET-MAD's energies favour large dipoles more than r²SCAN's do, so it probably exaggerates differences between layers. The slab's free faces can set its gap. The melt's height is fixed by an assumed volume for each oxide, which the added thickness mostly repeats.", "note": "This is one small glass. Its step scatters from glass to glass by 0.6 to 1.2 V, depending on the layer, so only the mean of many is a prediction. A state's shares are as the DFT code divides it among the atoms, and another division would give other shares.", "zero_of_the_shifts": "The blank only adds HfO₂ to HfO₂, which should shift nothing, yet its vacuum step lies 0.26 ± 0.05 V from that of the stack with no layer, for an unknown cause. So the zero of these shifts is unsure by about that much, and those from the blank were mostly more negative than the measured ones.", "threshold_shift_of_all_cells_V": {"mean": 0.011, "standard_error": 0.061, "cells": 128, "mean_from_the_stack_with_no_layer": 0.276}, "r2SCAN": {"vacuum_step_hafnia_less_silica_eV": -1.365, "slab_gap_eV": 3.114, "highest_filled_state_shares": {"O": 0.93, "Si": 0.01, "Hf": 0.03, "Lu": 0.02, "Pa": 0.01}, "lowest_empty_state_shares": {"O": 0.1, "Si": 0.0, "Hf": 0.0, "Lu": 0.01, "Pa": 0.89}, "threshold_shift_V": -0.489, "largest_force_left_eV_per_angstrom": 0.249, "dopants": {"Lu": {"effective_coordination_number": 5.05, "oxygen_bond_angstrom": 2.196, "share_of_its_oxygens_on_Si": 0.4, "share_of_its_oxygens_on_Hf": 0.6}, "Pa": {"effective_coordination_number": 5.74, "oxygen_bond_angstrom": 2.194, "share_of_its_oxygens_on_Si": 0.29, "share_of_its_oxygens_on_Hf": 0.67}}, "Si_O_Si_bridges": 42, "oxygens_on_one_Si": 12, "O_O_bonds": 0}, "structure_from_the_learned_potentials": {"cell_angstrom": [10.5, 10.5, 29.0], "elements": "O O O O O O O O O O Si O O Si O Si O Si Si Si O O Si O Si Si O O O O O O O O O Si Si Si Si O O O O Si Si Si Si O O O O O O Si O Si Si Si O Si Si O O O Si O O O O O O O Hf O O Hf O O O Hf Hf O Hf O Hf Hf Hf Hf O Hf O O Hf O O O Hf Hf Hf O O O O O O O O O O O O Hf Hf O Hf Hf O O O Hf O O Hf O O O O O Hf O O O O O O Hf O O Hf O O O O Hf Lu Pa O Lu O Pa O O Pa Lu Lu O O O Pa O O O O O O O O O", "tags": "000000101001100110010111001110000001011111110011010100101011101010111111111211222211112211212122112222211112221211221211111121212122122122112222111111111111111111111111", "positions_angstrom": [[5.554, 1.892, 5.998], [6.562, 4.452, 5.49], [10.26, 9.547, 7.436], [0.335, 1.472, 8.555], [4.855, 10.169, 7.363], [3.696, 0.195, 5.022], [9.45, 8.89, 11.922], [0.95, 10.071, 5.109], [1.53, 7.958, 11.754], [6.982, 8.707, 7.464], [5.445, 3.518, 6.293], [4.364, 7.807, 13.966], [4.724, 1.149, 11.081], [2.313, 3.588, 5.926], [0.058, 5.784, 7.701], [3.392, 7.347, 9.288], [10.29, 6.421, 13.077], [0.138, 5.9, 6.087], [1.889, 1.726, 8.158], [5.68, 8.094, 13.056], [4.656, 7.613, 8.268], [3.33, 8.725, 10.152], [4.234, 8.54, 15.407], [7.802, 3.774, 9.65], [2.177, 0.62, 5.482], [10.296, 10.442, 8.764], [5.936, 3.816, 11.555], [9.288, 0.977, 13.556], [7.935, 5.49, 11.612], [8.821, 9.131, 5.405], [3.919, 3.954, 5.835], [5.776, 3.847, 7.883], [0.394, 7.495, 5.737], [2.238, 0.575, 7.091], [6.264, 9.827, 5.222], [5.84, 10.477, 11.086], [7.304, 8.705, 5.85], [3.131, 1.424, 11.079], [0.465, 6.603, 9.052], [4.864, 10.073, 15.472], [8.349, 2.89, 12.164], [6.24, 5.827, 9.67], [3.614, 6.0, 10.175], [0.928, 6.428, 11.978], [7.601, 5.665, 5.933], [6.919, 4.729, 8.687], [7.879, 1.472, 12.859], [5.392, 9.407, 12.208], [7.612, 5.646, 7.555], [1.926, 7.209, 8.602], [9.173, 5.46, 5.486], [8.925, 10.12, 9.564], [2.057, 3.175, 7.474], [10.387, 9.056, 5.893], [0.937, 9.773, 9.756], [5.102, 0.3, 5.879], [6.919, 6.558, 10.934], [5.566, 8.991, 8.229], [0.648, 5.8, 10.464], [1.971, 9.26, 10.887], [7.536, 3.926, 11.274], [7.103, 7.134, 5.396], [5.674, 6.786, 12.006], [1.957, 2.213, 5.06], [8.996, 8.7, 10.424], [1.336, 4.87, 5.576], [5.875, 9.742, 9.64], [7.525, 7.964, 10.533], [2.788, 2.767, 11.934], [9.806, 7.667, 9.426], [2.758, 1.667, 9.51], [7.25, 0.6, 11.606], [3.154, 0.564, 16.329], [3.061, 7.219, 18.412], [6.599, 1.957, 18.288], [1.323, 7.212, 22.445], [4.843, 6.902, 20.201], [2.065, 5.393, 12.592], [8.323, 5.847, 23.921], [10.074, 4.547, 23.55], [4.826, 1.963, 22.448], [4.826, 5.844, 23.917], [2.959, 5.692, 19.81], [8.323, 9.651, 20.247], [1.362, 3.026, 18.844], [8.311, 8.298, 18.784], [6.572, 9.796, 23.547], [6.576, 4.551, 23.548], [8.354, 4.305, 19.688], [6.609, 0.43, 19.818], [6.572, 8.324, 22.155], [4.695, 4.313, 20.137], [1.322, 1.962, 22.45], [5.76, 4.61, 17.807], [1.322, 8.652, 23.97], [8.321, 0.594, 23.925], [4.911, 8.27, 18.546], [10.102, 0.292, 19.811], [10.071, 9.798, 23.548], [3.074, 3.073, 22.164], [10.074, 3.074, 22.162], [8.32, 8.653, 23.967], [4.827, 3.404, 23.975], [9.772, 9.516, 18.149], [0.391, 3.9, 15.237], [1.397, 9.661, 19.6], [4.801, 1.681, 20.146], [4.82, 0.594, 23.92], [10.074, 8.323, 22.158], [3.073, 8.325, 22.158], [1.348, 1.623, 20.37], [8.323, 7.212, 22.443], [4.633, 2.96, 18.374], [8.348, 6.89, 20.345], [4.822, 7.212, 22.444], [3.074, 4.547, 23.55], [8.348, 1.656, 20.192], [1.324, 5.843, 23.918], [1.249, 6.877, 20.277], [10.121, 5.636, 19.837], [10.051, 9.359, 15.22], [10.242, 1.788, 18.382], [10.023, 5.34, 16.304], [2.7, 8.943, 15.732], [8.324, 3.404, 23.975], [2.947, 4.241, 18.294], [10.071, 5.795, 21.963], [8.198, 4.34, 16.812], [8.324, 1.961, 22.45], [10.441, 4.346, 18.127], [1.323, 3.401, 23.978], [3.066, 0.546, 21.964], [1.229, 0.118, 16.913], [3.073, 5.796, 21.964], [10.069, 0.545, 21.965], [3.13, 0.244, 19.824], [4.823, 8.652, 23.971], [6.57, 0.546, 21.964], [8.496, 2.829, 18.129], [4.883, 9.619, 20.137], [1.32, 0.593, 23.922], [6.575, 5.796, 21.96], [6.576, 3.074, 22.161], [3.072, 9.799, 23.548], [6.722, 5.993, 16.301], [1.251, 8.371, 17.582], [6.801, 1.587, 14.035], [9.149, 7.989, 13.824], [8.507, 1.48, 16.462], [6.486, 5.336, 19.774], [1.305, 4.386, 20.286], [4.071, 4.298, 13.838], [10.328, 0.842, 15.413], [6.417, 1.037, 15.952], [2.036, 3.493, 13.972], [2.037, 1.521, 14.887], [5.031, 7.613, 16.478], [1.007, 6.806, 16.348], [4.079, 4.819, 11.905], [2.882, 1.675, 18.29], [8.612, 6.578, 15.582], [4.615, 2.057, 16.498], [7.006, 8.035, 13.915], [6.66, 9.581, 18.219], [6.764, 6.998, 18.219], [9.794, 6.894, 18.255], [3.619, 9.783, 17.998], [2.36, 0.119, 11.71]]}, "structure_after_r2SCAN": {"cell_angstrom": [10.5, 10.5, 29.0], "elements": "O O O O O O O O O O Si O O Si O Si O Si Si Si O O Si O Si Si O O O O O O O O O Si Si Si Si O O O O Si Si Si Si O O O O O O Si O Si Si Si O Si Si O O O Si O O O O O O O Hf O O Hf O O O Hf Hf O Hf O Hf Hf Hf Hf O Hf O O Hf O O O Hf Hf Hf O O O O O O O O O O O O Hf Hf O Hf Hf O O O Hf O O Hf O O O O O Hf O O O O O O Hf O O Hf O O O O Hf Lu Pa O Lu O Pa O O Pa Lu Lu O O O Pa O O O O O O O O O", "tags": "000000101001100110010111001110000001011111110011010100101011101010111111111211222211112211212122112222211112221211221211111121212122122122112222111111111111111111111111", "positions_angstrom": [[5.554, 1.892, 5.998], [6.562, 4.452, 5.49], [10.26, 9.547, 7.436], [0.335, 1.472, 8.555], [4.855, 10.169, 7.363], [3.696, 0.195, 5.022], [9.328, 8.809, 11.801], [0.95, 10.071, 5.109], [1.477, 8.023, 11.812], [6.982, 8.707, 7.464], [5.445, 3.518, 6.293], [4.217, 7.954, 13.672], [4.748, 1.148, 11.096], [2.313, 3.588, 5.926], [0.058, 5.784, 7.701], [3.373, 7.364, 9.265], [10.346, 6.482, 13.225], [0.138, 5.9, 6.087], [1.889, 1.726, 8.158], [5.664, 8.077, 12.956], [4.656, 7.613, 8.268], [3.323, 8.702, 10.194], [4.101, 8.737, 15.088], [7.85, 3.809, 9.641], [2.177, 0.62, 5.482], [10.296, 10.442, 8.764], [6.009, 3.842, 11.568], [9.235, 0.875, 13.45], [7.967, 5.564, 11.566], [8.821, 9.131, 5.405], [3.919, 3.954, 5.835], [5.776, 3.847, 7.883], [0.394, 7.495, 5.737], [2.238, 0.575, 7.091], [6.264, 9.827, 5.222], [5.924, 10.549, 11.024], [7.304, 8.705, 5.85], [3.164, 1.424, 11.05], [0.439, 6.631, 9.034], [4.748, 10.254, 15.105], [8.447, 2.981, 12.179], [6.175, 5.77, 9.668], [3.564, 6.002, 10.128], [0.914, 6.481, 12.013], [7.601, 5.665, 5.933], [6.919, 4.729, 8.687], [7.896, 1.524, 12.746], [5.713, 9.461, 12.199], [7.612, 5.646, 7.555], [1.899, 7.247, 8.601], [9.173, 5.46, 5.486], [8.898, 10.138, 9.51], [2.057, 3.175, 7.474], [10.387, 9.056, 5.893], [0.926, 9.768, 9.766], [5.102, 0.3, 5.879], [6.913, 6.569, 10.852], [5.566, 8.991, 8.229], [0.542, 5.907, 10.502], [1.961, 9.278, 10.896], [7.6, 3.975, 11.263], [7.103, 7.134, 5.396], [5.647, 6.81, 11.886], [1.957, 2.213, 5.06], [8.924, 8.685, 10.284], [1.336, 4.87, 5.576], [5.866, 9.774, 9.615], [7.459, 7.947, 10.328], [2.849, 2.804, 11.859], [9.76, 7.693, 9.296], [2.79, 1.646, 9.486], [7.325, 0.775, 11.398], [3.117, 0.806, 16.004], [2.984, 7.536, 18.048], [6.516, 2.265, 17.905], [1.257, 7.516, 22.038], [4.787, 7.202, 19.817], [2.071, 5.422, 12.5], [8.256, 6.151, 23.513], [10.007, 4.851, 23.142], [4.759, 2.267, 22.04], [4.759, 6.148, 23.51], [2.904, 6.006, 19.41], [8.218, 9.96, 19.863], [1.3, 3.374, 18.422], [8.238, 8.679, 18.378], [6.505, 10.1, 23.14], [6.509, 4.855, 23.14], [8.308, 4.65, 19.226], [6.514, 0.741, 19.428], [6.505, 8.628, 21.748], [4.666, 4.619, 19.714], [1.256, 2.266, 22.042], [5.79, 4.892, 17.426], [1.255, 8.956, 23.563], [8.255, 0.898, 23.517], [4.799, 8.554, 18.181], [10.043, 0.633, 19.391], [10.005, 10.102, 23.14], [3.008, 3.377, 21.756], [10.007, 3.378, 21.754], [8.254, 8.957, 23.56], [4.76, 3.708, 23.567], [9.612, 9.986, 17.72], [0.312, 3.766, 14.995], [1.281, 9.985, 19.267], [4.722, 1.988, 19.745], [4.753, 0.898, 23.512], [10.007, 8.627, 21.75], [3.007, 8.629, 21.75], [1.269, 1.97, 19.948], [8.256, 7.516, 22.035], [4.574, 3.28, 17.989], [8.266, 7.2, 19.931], [4.756, 7.516, 22.036], [3.008, 4.851, 23.142], [8.284, 1.975, 19.774], [1.257, 6.147, 23.511], [1.215, 7.18, 19.916], [10.071, 6.003, 19.44], [10.241, 9.411, 15.191], [10.182, 2.167, 17.924], [10.025, 5.435, 15.8], [2.575, 9.126, 15.419], [8.258, 3.708, 23.567], [2.902, 4.568, 17.867], [10.004, 6.099, 21.555], [8.181, 4.539, 16.288], [8.257, 2.265, 22.042], [10.412, 4.768, 17.696], [1.256, 3.705, 23.57], [2.999, 0.85, 21.556], [1.224, 0.373, 16.688], [3.007, 6.1, 21.556], [10.002, 0.849, 21.557], [3.013, 0.539, 19.432], [4.756, 8.956, 23.564], [6.504, 0.85, 21.556], [8.387, 3.145, 17.733], [4.829, 9.922, 19.749], [1.254, 0.897, 23.514], [6.508, 6.1, 21.553], [6.509, 3.378, 21.753], [3.005, 10.103, 23.141], [6.71, 6.337, 15.888], [1.089, 8.606, 17.087], [6.745, 1.612, 13.841], [9.161, 8.172, 13.786], [8.424, 1.696, 16.138], [6.441, 5.683, 19.374], [1.237, 4.709, 19.864], [4.084, 4.435, 13.714], [10.266, 1.039, 15.323], [6.344, 1.129, 15.8], [2.072, 3.571, 13.818], [1.918, 1.588, 14.574], [4.925, 7.852, 16.155], [0.999, 6.85, 16.061], [4.13, 4.825, 11.783], [2.816, 2.004, 17.9], [8.678, 6.912, 15.492], [4.558, 2.278, 16.129], [6.875, 7.79, 13.97], [6.578, 9.971, 17.737], [6.694, 7.343, 17.859], [9.855, 7.429, 17.993], [3.555, 10.084, 17.645], [2.384, 0.137, 11.694]]}, "run_times": ["melt and quench of 2 cells with the learned potential PET-MAD, 64 runs (168 atoms): 2,762 to 5,632 s each on 4 vCPUs (AMD EPYC, Intel Xeon).", "r²SCAN relaxation, 128 runs (168 atoms): 359 to 2,607 s each on 16 vCPUs (AMD EPYC, Intel Xeon).", "HSE06 single point, 4 runs (168 atoms): 468 to 1,078 s each on 16 vCPUs (AMD EPYC, Intel Xeon)."]}